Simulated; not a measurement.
{"formula": "RbNaThCl6", "space_group": "P-31c", "property": "lattice thermal conductivity", "of": {"temperature_K": 300}, "method": {"name": "harmonic phonons by finite displacements in r²SCAN+rVV10", "program": "Our DFT code for the forces and phonopy 4.13 for the interpolation, with our own scripts for the force constants and sums", "known_error": "In our tests of r²SCAN, 11 of 136 crystals with a measured structure had an imaginary mode, and in 7 crystals whose lowest mode was at 20i to 73i cm⁻¹, VASP's lay within 9 cm⁻¹ of it."}, "notes": ["The vibrations are calculated without spin–orbit coupling, which can shift them with such heavy atoms.", "The remaining notes are on the crystal's structure and ground state.", "The gap of a halide in r²SCAN+rVV10 is typically 25 to 35% too narrow, by our tests."], "caution": "Some of these results are doubtful; see the notes after them.", "values": {"conductivity_W_per_m_K": null}, "structure": {"cell": {"a": 7.158, "c": 13.543}, "sites": [["Rb", "2b", 0, 0, 0], ["Na", "2c", "1/3", "2/3", 0.25], ["Th", "2d", "2/3", "1/3", 0.25], ["Cl", "12i", 0.0091, 0.3764, 0.6363]], "relaxed_in": "r²SCAN+rVV10", "starting_structure": "a calculated one from the Alexandria database"}, "ground_state": {"method": "r²SCAN+rVV10", "program": "our DFT code", "energy_above_hull_meV_per_atom": 51, "magnetic_order": "none"}, "notes_on_the_results": {"notes": ["No conductivity was calculated, since the Boltzmann equation needs every phonon to be real.", "There are imaginary modes at 1 of the 4 wavevectors that were calculated. The lowest calculated mode is 11i cm⁻¹ at M. It has 39% of its kinetic energy on Cl, 29% on Rb and 28% on Th, and moves the atoms mostly perpendicular to c. Rb moves furthest. So the crystal would probably distort at 0 K, unless zero-point motion prevents it. Heat can make such a structure stable, which harmonic phonons can't show."]}, "run_times": {"this_property": ["Our DFT code, r²SCAN+rVV10 single point (18 atoms, 24 k-points): 22 s on 4 vCPUs (Intel Xeon).", "Our DFT code, r²SCAN+rVV10 single point, 47 runs: from 11 s (18 atoms, 24 k-points) to 40 s (36 atoms, 12 k-points) on 16 vCPUs, summing to 19 min.", "Our DFT code, r²SCAN DFPT permittivity and Born charges with their ground state (18 atoms, 32 k-points, further k-points of its own for the field's response): 20 s on 16 vCPUs (Intel Xeon).", "phonopy, phonon spectrum and thermal properties from given force constants (18 atoms): 2 s on 4 vCPUs (AMD EPYC).", "phonopy, phonon density of states from given force constants (18 atoms): 5 s on 4 vCPUs (Intel Xeon).", "Together these used 5.3 vCPU-hours."]}}